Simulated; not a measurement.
{"formula": "Zr7Sn", "space_group": "Fm-3m", "property": "electric field gradients and quadrupole couplings", "method": {"name": "r²SCAN", "program": "dft", "known_error": "In our tests on 74 crystals, 83 quadrupole couplings of various elements lay typically 10% from the measured ones, and within 25% four times in five, though small ones can be far off."}, "notes": ["The gradients are for atoms at rest. Vzz is the tensor's principal value of largest size. A coupling is the size of eQVzz/h, for the isotope's tabulated quadrupole moment Q (Stone, IAEA, INDC(NDS)-0833, 2021). A site's number counts its element's sites in the structure's order.", "Spin–orbit coupling is left out, which can move the gradients at and beside Sn. In our tests it moved some heavy elements' by next to nothing, and Bi's in Bi₂Se₃ by over half."], "structure": {"cell": {"a": 9}, "sites": [["Zr", "4a", 0, 0, 0], ["Zr", "24d", 0, 0.25, 0.25], ["Sn", "4b", 0.5, 0.5, 0.5]], "relaxed_in": "r²SCAN", "starting_structure": "a calculated one from the Alexandria database"}, "values": {"sites": {"Zr1": {"Vzz_1e21_V_per_m2": 0.0}, "Zr2": {"Vzz_1e21_V_per_m2": -1.22, "asymmetry": 0.22, "Vzz_axis": "along ⟨100⟩", "isotope": "91Zr", "quadrupole_coupling_size_MHz": 5.2, "highest_NQR_line_MHz": 1.54}, "Sn": {"Vzz_1e21_V_per_m2": 0.0}}}, "ground_state": {"method": "r²SCAN", "program": "dft", "energy_above_hull_meV_per_atom": 64, "magnetic_order": "none"}, "run_times": {"this_property": ["r²SCAN single point with electric field gradients, 2 runs (8 atoms): 8 s (1,024 k-points) and 11 s (13×13×13 k-mesh) on 4 vCPUs (AMD EPYC)."]}}